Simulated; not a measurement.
{"formula": "SnSiS3", "space_group": "P2_1/c", "property": "phonon spectrum", "method": {"name": "harmonic phonons by finite displacements in r²SCAN+rVV10", "program": "The DFT code for the forces and phonopy 4.13 for the interpolation, with our own scripts for the force constants and sums", "known_error": "In our tests of r²SCAN on insulators without moments, the highest optical frequency at Γ, without any longitudinal shift, was typically 1.3% from the measured one (91 crystals) and the entropy at 298 K 1.2% (62), with nine in ten within about 6 and 4%, but one soft polar mode was 30% too low."}, "notes": ["The force constants are from frozen waves at 8 distinct wavevectors, on a superlattice that is at least 13 Å across.", "The LO–TO splitting is from Born charges and ε∞ found by perturbation theory with r²SCAN.", "The optical frequencies at Γ are without the shift of the longitudinal modes.", "The sums over the modes are given whether or not the crystal survives to each temperature, and leave out anharmonicity and thermal expansion.", "An instability between the calculated wavevectors could be missed, as could a weak one to a uniform strain.", "The Debye temperature is that of a Debye spectrum with the same mean frequency, and can lie far from the usual one, which rests on the sound waves.", "The dispersion's lines are in the reciprocal axes of the conventional cell, and run from Γ up to the wave that doubles the primitive cell. A point with * is interpolated, which is least sure for the lowest branches, and can make a real mode imaginary. At ζ = 0 the longitudinal modes have their shift for that direction.", "Wavevectors q are in the reciprocal axes of the conventional cell.", "The values leave out spin–orbit coupling.", "The remaining notes are on the crystal's structure and ground state.", "The gap in r²SCAN+rVV10 is typically 20 to 30% too narrow, by our tests."], "values": {"has_imaginary_modes": false, "highest_frequency_cm-1": 614, "optical_frequencies_at_gamma_cm-1": [42, 46, 50, 56, 71, 75, 75, 81, 81, 84, 88, 88, 97, 103, 121, 123, 133, 135, 141, 159, 160, 168, 170, 170, 177, 183, 183, 192, 194, 218, 220, 227, 242, 244, 255, 264, 270, 279, 280, 282, 284, 387, 396, 399, 406, 438, 439, 485, 486, 502, 503, 518, 523, 528, 553, 586, 587], "highest_longitudinal_frequency_at_gamma_cm-1": 613, "frequencies_at_zone_boundary_cm-1": {"q = (1/2, 1/2, 0)": [28, 28, 42, 42, 48, 48, 59, 59, 76, 76, 80, 80, 91, 91, 100, 100, 114, 114, 127, 127, 150, 150, 166, 166, 172, 172, 175, 175, 178, 178, 195, 195, 219, 219, 237, 237, 249, 249, 270, 270, 276, 276, 285, 285, 391, 391, 403, 403, 438, 438, 486, 486, 504, 504, 522, 522, 538, 538, 600, 600], "q = (0, 1/2, 0)": [29, 29, 35, 35, 48, 48, 57, 57, 75, 75, 81, 81, 90, 90, 100, 100, 117, 117, 127, 127, 158, 158, 163, 163, 173, 173, 173, 173, 176, 176, 195, 195, 219, 219, 236, 236, 253, 253, 271, 271, 278, 278, 284, 284, 392, 392, 403, 403, 438, 438, 486, 486, 505, 505, 525, 525, 551, 551, 586, 586], "q = (1/2, 0, 0)": [31, 34, 38, 41, 46, 47, 52, 65, 74, 76, 82, 83, 83, 87, 90, 102, 102, 121, 121, 133, 135, 150, 158, 158, 169, 172, 172, 175, 183, 186, 194, 195, 218, 221, 227, 244, 246, 253, 264, 268, 276, 279, 286, 287, 387, 395, 400, 405, 438, 439, 485, 487, 501, 506, 518, 522, 527, 553, 589, 613], "q = (0, 0, 1/2)": [37, 37, 47, 47, 57, 57, 62, 62, 70, 70, 88, 88, 91, 91, 103, 103, 117, 117, 136, 136, 148, 148, 152, 152, 170, 170, 180, 180, 188, 188, 202, 202, 231, 231, 242, 242, 252, 252, 262, 262, 280, 280, 281, 281, 380, 380, 386, 386, 476, 476, 485, 485, 516, 516, 524, 524, 543, 543, 545, 545], "q = (1/2, 0, 1/2)": [38, 38, 48, 48, 57, 57, 61, 61, 66, 66, 88, 88, 92, 92, 105, 105, 116, 116, 137, 137, 148, 148, 153, 153, 172, 172, 178, 178, 188, 188, 202, 202, 231, 231, 242, 242, 253, 253, 263, 263, 275, 275, 281, 281, 380, 380, 385, 385, 474, 474, 482, 482, 514, 514, 523, 523, 544, 544, 550, 550], "q = (0, 1/2, 1/2)": [41, 41, 44, 44, 54, 54, 58, 58, 72, 72, 90, 90, 95, 95, 102, 102, 127, 127, 136, 136, 146, 146, 157, 157, 168, 168, 179, 179, 190, 190, 201, 201, 234, 234, 243, 243, 257, 257, 257, 257, 279, 279, 281, 281, 383, 383, 384, 384, 477, 477, 482, 482, 518, 518, 524, 524, 543, 543, 545, 545], "q = (1/2, 1/2, 1/2)": [43, 43, 44, 44, 53, 53, 58, 58, 72, 72, 88, 88, 98, 98, 100, 100, 130, 130, 138, 138, 147, 147, 158, 158, 168, 168, 178, 178, 191, 191, 199, 199, 237, 237, 239, 239, 258, 258, 259, 259, 275, 275, 280, 280, 382, 382, 383, 383, 476, 476, 480, 480, 512, 512, 525, 525, 542, 542, 551, 551]}, "dispersion_cm-1": {"(ζ, 0, 0)": {"ζ = 0": [0, 0, 0, 42, 46, 50, 56, 71, 75, 76, 81, 81, 85, 88, 88, 97, 103, 121, 123, 135, 139, 141, 159, 160, 168, 170, 172, 177, 183, 186, 192, 194, 218, 221, 227, 243, 244, 255, 264, 270, 280, 282, 284, 288, 387, 396, 399, 406, 438, 439, 485, 486, 502, 503, 518, 523, 529, 553, 586, 614], "ζ = 1/4*": [23, 25, 32, 42, 44, 49, 53, 68, 75, 76, 80, 81, 85, 87, 89, 100, 101, 121, 122, 134, 137, 145, 158, 159, 170, 170, 173, 176, 184, 185, 193, 195, 218, 221, 227, 244, 244, 253, 266, 267, 278, 280, 284, 287, 387, 396, 400, 405, 437, 439, 485, 486, 501, 505, 518, 523, 528, 553, 588, 613], "ζ = 1/2": [31, 34, 38, 41, 46, 47, 52, 65, 74, 76, 82, 83, 83, 87, 90, 102, 102, 121, 121, 133, 135, 150, 158, 158, 169, 172, 172, 175, 183, 186, 194, 195, 218, 221, 227, 244, 246, 253, 264, 268, 276, 279, 286, 287, 387, 395, 400, 405, 438, 439, 485, 487, 501, 506, 518, 522, 527, 553, 589, 613]}, "(0, ζ, 0)": {"ζ = 0": [0, 0, 0, 42, 46, 50, 60, 71, 75, 81, 81, 84, 88, 88, 97, 99, 103, 121, 123, 133, 141, 157, 159, 168, 170, 170, 173, 178, 183, 183, 192, 199, 218, 220, 227, 243, 254, 255, 266, 270, 279, 280, 282, 284, 387, 396, 399, 406, 438, 439, 485, 486, 502, 511, 518, 528, 550, 553, 586, 587], "ζ = 1/4*": [16, 19, 21, 45, 46, 47, 54, 73, 73, 76, 82, 82, 89, 89, 98, 102, 108, 120, 123, 132, 147, 159, 159, 169, 170, 171, 173, 177, 178, 182, 193, 198, 218, 219, 229, 241, 254, 254, 266, 273, 276, 281, 282, 284, 388, 395, 400, 405, 438, 438, 485, 486, 502, 508, 521, 527, 551, 553, 586, 587], "ζ = 1/2": [29, 29, 35, 35, 48, 48, 57, 57, 75, 75, 81, 81, 90, 90, 100, 100, 117, 117, 127, 127, 158, 158, 163, 163, 173, 173, 173, 173, 176, 176, 195, 195, 219, 219, 236, 236, 253, 253, 271, 271, 278, 278, 284, 284, 392, 392, 403, 403, 438, 438, 486, 486, 505, 505, 525, 525, 551, 551, 586, 586]}, "(0, 0, ζ)": {"ζ = 0": [0, 0, 0, 42, 46, 50, 56, 71, 75, 81, 81, 82, 88, 88, 91, 97, 103, 123, 124, 133, 135, 141, 159, 160, 168, 170, 175, 177, 183, 188, 192, 194, 218, 224, 227, 244, 250, 255, 264, 270, 280, 282, 284, 284, 388, 396, 399, 406, 438, 476, 485, 486, 502, 503, 518, 523, 529, 553, 586, 588], "ζ = 1/4*": [24, 31, 43, 45, 48, 56, 59, 62, 75, 77, 80, 88, 91, 98, 99, 100, 110, 124, 127, 132, 136, 149, 153, 159, 164, 174, 180, 181, 184, 190, 190, 202, 215, 226, 238, 240, 250, 252, 262, 272, 277, 280, 283, 287, 385, 388, 392, 394, 453, 479, 488, 490, 504, 507, 521, 526, 526, 548, 571, 572], "ζ = 1/2": [37, 37, 47, 47, 57, 57, 62, 62, 70, 70, 88, 88, 91, 91, 103, 103, 117, 117, 136, 136, 148, 148, 152, 152, 170, 170, 180, 180, 188, 188, 202, 202, 231, 231, 242, 242, 252, 252, 262, 262, 280, 280, 281, 281, 380, 380, 386, 386, 476, 476, 485, 485, 516, 516, 524, 524, 543, 543, 545, 545]}}, "density_of_states": {"bin_width_cm-1": 40, "percent_of_modes": [4, 13, 12, 10, 14, 6, 11, 4, 0, 6, 1, 3, 7, 7, 2, 0]}, "mean_frequency_cm-1": 241, "mean_frequency_by_element_cm-1": {"Sn": 83, "Si": 385, "S": 246}, "debye_temperature_of_the_mean_frequency_K": 463, "widest_gap_cm-1": 91, "branch_groups": [{"branches": 32, "range_cm-1": [0, 204], "kinetic_energy_percent": {"S": 54, "Sn": 36, "Si": 10}}, {"branches": 12, "range_cm-1": [214, 289], "kinetic_energy_percent": {"S": 85, "Si": 10}}, {"branches": 4, "range_cm-1": [380, 406], "kinetic_energy_percent": {"S": 97}}, {"branches": 4, "range_cm-1": [437, 492], "kinetic_energy_percent": {"Si": 57, "S": 42}}, {"branches": 8, "range_cm-1": [501, 614], "kinetic_energy_percent": {"Si": 64, "S": 36}}], "zero_point_energy_meV_per_atom": 44.8, "vibrational_free_energy_meV_per_atom": {"50 K": 44, "100 K": 40, "200 K": 23, "298 K": -3, "600 K": -125, "1000 K": -343}, "vibrational_entropy_J_per_K_mol_atoms": {"50 K": 4.2, "100 K": 10.8, "200 K": 21.8, "298 K": 29.9, "600 K": 46.0, "1000 K": 58.4}, "isochoric_heat_capacity_J_per_K_mol_atoms": {"50 K": 6.6, "100 K": 12.6, "200 K": 18.9, "298 K": 21.6, "600 K": 24.0, "1000 K": 24.6}, "isochoric_specific_heat_at_298_K_J_per_g_K": 0.445, "mean_on_site_force_constant_N_per_m": {"Sn": 72, "Si": 296, "S": 149}, "rms_displacement_along_one_axis_at_298_K_Å": {"Sn": 0.145, "Si": 0.108, "S": 0.124}, "rms_displacement_along_one_axis_at_0_K_Å": {"Sn": 0.048, "Si": 0.05, "S": 0.056}, "rms_displacement_by_axis_at_298_K_Å": {"Sn": {"a": 0.137, "b": 0.168, "c": 0.132}, "Si": {"a": 0.11, "b": 0.121, "c": 0.087}, "S": {"a": 0.12, "b": 0.141, "c": 0.108}}}, "structure": {"cell": {"a": 7.249, "b": 10.421, "c": 6.641, "beta": 105.9}, "sites": [["Sn", "4e", 0.134, 0.0671, 0.2861], ["Si", "4e", 0.3073, 0.7156, 0.4839], ["S", "4e", 0.0551, 0.6739, 0.9043], ["S", "4e", 0.2233, 0.5215, 0.4229], ["S", "4e", 0.4967, 0.7295, 0.7979]], "relaxed_in": "r²SCAN+rVV10", "starting_structure": "a calculated one from the Alexandria database"}, "ground_state": {"method": "r²SCAN+rVV10", "program": "dft", "energy_above_hull_meV_per_atom": 0, "magnetic_order": "none"}, "notes_on_the_results": {"notes": ["The zone's boundary is listed only where a wave doubles the cell. The softest mode there has 51% of its kinetic energy on Sn, 37% on S and 12% on Si."]}, "run_times": {"this_property": ["r²SCAN+rVV10 single point, 139 runs: from 12 s (20 atoms, 64 k-points) to 44 s (40 atoms, 32 k-points) on 16 vCPUs (AMD EPYC), summing to 58 min.", "r²SCAN DFPT permittivity and Born charges with their ground state (20 atoms, 32 k-points, further k-points of its own for the field's response): 1.9 min on 16 vCPUs (AMD EPYC).", "phonopy, phonon spectrum and thermal properties from given force constants (20 atoms): 9 s on 4 vCPUs (Intel Xeon).", "phonopy, phonon density of states from given force constants (20 atoms): 3 s on 4 vCPUs (Intel Xeon).", "phonopy, phonon dispersion from given force constants (20 atoms): 1 s on 4 vCPUs (Intel Xeon).", "Together these used 16 vCPU-hours."]}}